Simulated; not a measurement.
{"title": "First ligand exchange, on α-cristobalite SiO₂(101) with 4.9 single silanols per nm²: Ta(OMe)₅ monomer binds at O–H and loses OMe as MeOH", "sort": "first ligand exchange", "process": "Steps of this sort occur in a precursor's half-cycle of atomic layer deposition. These molecules and this surface are one of many combinations that were calculated for comparison, and need not be a working process.", "equation": "O–H* + Ta(OMe)₅ → O–Ta(OMe)₄* + MeOH", "notation": "A star marks what is bound to the surface. OMe is methoxo. Ta(OMe)₅ arrives as a monomer. Such compounds can form dimers or chains, and the energies leave out what it takes to part those.", "surface": "α-cristobalite SiO₂(101) with 4.9 single silanols per nm²", "molecules": ["Ta(OMe)₅, pentamethoxotantalum", "MeOH, methanol"], "series": [{"series": "on α-cristobalite SiO₂(101) with 4.9 single silanols per nm²: TaL₅ binds at O–H and loses L as HL", "what_changes": "the ligand L", "here": "OMe (monomer)"}], "method": {"slab": "The slab was cut from the bulk crystal, with two sheets of tetrahedra. Its lowest layers are held at the bulk's places, and their cut bonds are capped with H. Its top was annealed with the learned potential PET-MAD-S 1.6, and r²SCAN+rVV10 then chose among several forms. The cell has r²SCAN+rVV10's own lattice constants. For this record DFT relaxed all but the 40 held atoms of the slab's 112 (Si₃₂H₁₆O₆₄), in a periodic cell of 12.86 by 12.86 Å at 99° (1.63 nm²) that is 27.5 Å high. Any DFT that went into making the slab beforehand, as for its lattice constants, was done in our DFT code, another plane-wave PAW code.", "dft": "Plane-wave PAW DFT in VASP 6.6.1, with a cutoff of 500 eV, the Γ point alone, Gaussian smearing of 0.01 eV and a dipole correction. Each gas is one molecule in a box, at the same cutoff. The PAW datasets are VASP's C_GW_new, H_GW, O_GW_new, Si and Ta_sv_GW, whose projectors are applied in real space on slabs. Structures were converged on r²SCAN+rVV10's own forces, to 0.03 eV/Å unless a doubt says otherwise, by our optimiser, in which a learned potential only chooses the next point. Each energy is then a single point from a fresh start, with its total moment held at a whole number. Where a closed shell on a slab had orbitals that polarise easily, or a narrow gap, a start with opposed moments was tried too, and a triplet if that won, if the gap was narrow or, in r²SCAN+rVV10, if one atom had filled and empty levels close together. A molecule with a small gap was tried at other total moments. Other methods began from r²SCAN+rVV10's moments, and on a slab kept an open shell's total. The lowest state is given, and that search can miss a lower one. The values in HSE06-D3(BJ), rev-vdW-DF2 and RPBE are such single points on r²SCAN+rVV10's structures, and not those methods' own minima or saddles. RPBE has no dispersion term, so can put a state that dispersion binds, as it does a large adsorbed molecule, far too high. Short launches in RPBE start each run, seed its spins, and print the charges of r²SCAN+rVV10's orbitals, which they then hold still. Their energies and forces, of which VASP can warn, aren't used.", "search": "Paths were searched with the potential PET-MAD (PET-MAD-S 1.6, learned from r²SCAN without spin), with D3(BJ) added. From 16 choices of reacting atoms it relaxed 214 poses with the bonds half made, tried to climb from 32 of them to saddles, and drove the bonds from 20 other starts, and found 41 paths, repeats included. The choices were of these sorts: at an OH bonded to one Si, with that group's own hydrogen; at an OH bonded to one Si, with the proton of a neighbour, an OH bonded to one Si; at an OH bonded to one Si, with that group's own hydrogen, from a start that also touches an OH bonded to one Si. A second learned potential made 191 further searches for saddles and relaxed 200 poses of the adsorbed gas. The path that is given began as the second potential's proposal. 9 of the lowest paths were then tried in DFT. The record gives one that runs downhill from the gas if there is one, and otherwise the lowest, preferring those without side reactions. Each saddle has a negative curvature in DFT, and was followed down on both sides. A lower path, or another reaction altogether, may exist. Any barrier between the gas and the path's start wasn't searched for in DFT.", "clusters": "A value “on a cluster” is the slab's in HSE06-D3(BJ), plus the named method's less HSE06-D3(BJ)'s on C5H23O7Si2Ta, which is cut from each structure around the reacting atoms, with H on its 6 cut bonds. A gas is its own cluster. Those runs are PySCF's, all-electron and scalar-relativistic (X2C), with density fitting and no counterpoise correction. The functionals are in x2c-TZVPPall with added diffuse functions, and the VV10 and rVV10 terms are evaluated on densities that were converged without them. Whatever the cluster leaves out, such as most of a molecule's binding by dispersion, stays the hybrid's. As a test of the cut, the change from r²SCAN+rVV10 to HSE06-D3(BJ) in the reaction energy differs by 0.12 eV between cluster and slab, or 14% of that value. In six other cases, ωB97M-V's values on a cluster lay a mean 0.07 eV (6%) from its values on the whole slab in our DFT code, mostly binding more, and 0.19 eV (25%) for one adsorption.", "zero_point_terms": "They are harmonic, from the vibrations of 16 atoms at and around the reacting bonds, with all the others held. Each is for r²SCAN+rVV10's own states, and needn't suit a method whose value is between others. None is given for a value whose free molecule isn't wholly among those atoms. DFT's are from central differences of 0.03 Å, which soften the turning of an X–H, so that a free H₂'s or HF's reads up to about 200i cm⁻¹. "}, "known_errors": ["This sort of step missed our check against measurements. Against 4 measured apparent activation energies, of silanes with silica's OH and of water with Al–CH₃, with zero-point terms added, r²SCAN+rVV10 was off by 0.27 eV on average (31% of their mean size), and too low in 2. On the same structures the error was 0.26 eV (30%) in HSE06-D3(BJ), 0.28 eV (33%) in rev-vdW-DF2, 0.48 eV (56%) in RPBE. Of 5 differences over 0.3 eV between those cases, r²SCAN+rVV10 had the right sign in 3, and was off by 0.45 eV (55%) on average. One reference was measured in supercritical CO₂, and one is our slope through two measured rates. No barrier of a metal precursor, or on a nitride, was checked. As a rough test of energies, one molecule's ligand exchanges in r²SCAN+rVV10 released this share of a whole cycle's measured heat, which includes the film's condensation: 72% for Al₂O₃. These checks, and any counts of repeated searches, are from calculations in our DFT code, another code. On our DFT code's structures for 81 cases, VASP's barriers and energies differed from that code's by a mean 0.016 eV in r²SCAN+rVV10 (1.4% of their mean size), by 0.009 eV or less in HSE06-D3(BJ) and RPBE (under 1%), and by 0.031 eV in rev-vdW-DF2 (3%). In the 38 quickest of 64 cases that were repeated whole, r²SCAN+rVV10's values differed by a median 0.013 eV (1%). But three of those searches ended with another path or site, and had values up to fourfold, or 1.5 eV, apart.", "In 97 random steps of this kind, searched with one potential, a second search with twice the tries found a path more than 0.1 eV lower, or one with no barrier, in 16, where barriers averaged 0.9 eV. Three slower ones hadn't ended, and neither search can find a mechanism that wasn't among its routes.", "In our DFT code, a finer k-mesh moved barriers and reaction energies by under 0.01 eV on average (under 1%), and by 0.17 eV at most.", "Energies are electronic ones, extrapolated to no smearing, with no zero-point, thermal or entropy terms and no spin–orbit coupling. They hold for this slab and coverage, and the slab's size wasn't varied for this case."], "reacting_bonds": {"site_and_mechanism": "at an OH bonded to one Si, with the proton of a neighbour, an OH bonded to one Si", "bonds_to_form": ["H101–O115", "Ta113–O105"], "bonds_to_break": ["O97–H101"], "pairs_that_the_search_drew_together": ["H109–O97"], "bonds_free_to_break_or_stay": ["Ta113–O115", "O105–H109"]}, "outcome": "One saddle was found on the path. The path's largest rise is from the path's end to the products apart.", "values": [{"quantity": "barrier", "definition": "The energy of the saddle less that of the path's start.", "eV": {"r²SCAN+rVV10": 0.02, "HSE06-D3(BJ)": 0.04, "rev-vdW-DF2": 0.0, "RPBE": 0.09, "ωB97M-V on a cluster": 0.08}, "agreement": "The slab's 3 methods with dispersion span 0.04 eV.", "zero_point_term_to_add_eV": {"r²SCAN+rVV10": -0.07}}, {"quantity": "saddle's energy from the gas", "definition": "The energy of the saddle less that of the reactants apart. It's negative where the saddle lies below the gas's level.", "eV": {"r²SCAN+rVV10": -1.46, "HSE06-D3(BJ)": -1.37, "rev-vdW-DF2": -1.32, "RPBE": 0.33, "ωB97M-V on a cluster": -1.4}, "agreement": "The slab's 3 methods with dispersion agree on the sign, and span 0.14 eV, or 10% of r²SCAN+rVV10's value. RPBE, without dispersion, has the opposite sign to r²SCAN+rVV10."}, {"quantity": "reverse barrier", "definition": "The energy of the saddle less that of the path's end.", "eV": {"r²SCAN+rVV10": 0.5, "HSE06-D3(BJ)": 0.55, "rev-vdW-DF2": 0.43, "RPBE": 0.66, "ωB97M-V on a cluster": 0.66}, "agreement": "The slab's 3 methods with dispersion span 0.12 eV, or 24% of r²SCAN+rVV10's value.", "zero_point_term_to_add_eV": {"r²SCAN+rVV10": -0.12}}, {"quantity": "largest rise", "definition": "Each method's own largest rise from one state to a later one, between the reactants and the products, among the states that it calculated. In r²SCAN+rVV10 it's from the path's end to the products apart.", "eV": {"r²SCAN+rVV10": 1.07, "HSE06-D3(BJ)": 0.91, "rev-vdW-DF2": 0.96, "RPBE": 0.33, "ωB97M-V on a cluster": 1.04}, "agreement": "The slab's 3 methods with dispersion span 0.16 eV, or 15% of r²SCAN+rVV10's value.", "zero_point_term_to_add_eV": {"r²SCAN+rVV10": -0.07}}, {"quantity": "adsorption energy", "definition": "The energy of the path's start less that of the reactants apart. It's negative where the gas binds, before it reacts. Only places near the reacting sites were searched.", "eV": {"r²SCAN+rVV10": -1.48, "HSE06-D3(BJ)": -1.41, "rev-vdW-DF2": -1.32, "RPBE": 0.24, "ωB97M-V on a cluster": -1.48}, "agreement": "The slab's 3 methods with dispersion agree on the sign, and span 0.16 eV, or 11% of r²SCAN+rVV10's value. RPBE, without dispersion, has the opposite sign to r²SCAN+rVV10."}, {"quantity": "reaction energy", "definition": "The energy of the products apart less that of the reactants apart. It's negative where the step releases energy. The surface after was relaxed from this path's end, and may not be in its lowest form.", "eV": {"r²SCAN+rVV10": -0.88, "HSE06-D3(BJ)": -1.02, "rev-vdW-DF2": -0.79, "RPBE": -0.14, "ωB97M-V on a cluster": -1.01}, "agreement": "The slab's 3 methods with dispersion agree on the sign, and span 0.23 eV, or 26% of r²SCAN+rVV10's value. RPBE, without dispersion, has the same sign as r²SCAN+rVV10."}, {"quantity": "reaction energy to the lowest product found", "definition": "The same equation's energy, to the lowest product of a separate search over sites and conformers, which a learned potential proposed and DFT relaxed. No path to that product was calculated. This case's series take this value. Its route or site, before it relaxed: at an OH bonded to one Si, with that group's own hydrogen. In it O98 is bonded to Si74 and Ta113; Ta113 is bonded to O135, O125, O98, O130, O115 and O105. It's the lower of the two in r²SCAN+rVV10, but in RPBE the product of the plain reaction energy lies lower.", "eV": {"r²SCAN+rVV10": -1.25, "HSE06-D3(BJ)": -1.27, "rev-vdW-DF2": -1.1, "RPBE": -0.08}, "agreement": "The slab's 3 methods with dispersion agree on the sign, and span 0.17 eV, or 14% of r²SCAN+rVV10's value. RPBE, without dispersion, has the same sign as r²SCAN+rVV10."}, {"quantity": "reaction energy before anything leaves", "definition": "The energy of the path's end less that of the reactants apart.", "eV": {"r²SCAN+rVV10": -1.95, "HSE06-D3(BJ)": -1.93, "rev-vdW-DF2": -1.74, "RPBE": -0.33, "ωB97M-V on a cluster": -2.06}, "agreement": "The slab's 3 methods with dispersion agree on the sign, and span 0.21 eV, or 11% of r²SCAN+rVV10's value. RPBE, without dispersion, has the same sign as r²SCAN+rVV10."}, {"quantity": "desorption energy of what leaves", "definition": "The energy of the products apart less that of the path's end. It includes the surface's relaxation afterwards, and no barrier to it was searched for.", "eV": {"r²SCAN+rVV10": 1.07, "HSE06-D3(BJ)": 0.91, "rev-vdW-DF2": 0.96, "RPBE": 0.2, "ωB97M-V on a cluster": 1.04}, "agreement": "The slab's 3 methods with dispersion agree on the sign, and span 0.16 eV, or 15% of r²SCAN+rVV10's value. RPBE, without dispersion, has the same sign as r²SCAN+rVV10.", "zero_point_term_to_add_eV": {"r²SCAN+rVV10": -0.07}}], "rate_constants": {"about": "log₁₀ of rates in s⁻¹ over one saddle at one site, by harmonic transition-state theory. Each takes its method's energies, and r²SCAN+rVV10's quantum vibrations of the atoms that the zero-point terms cover, with those under 50 cm⁻¹ raised to that. The spread is that of the methods with dispersion. It isn't the whole error, since tunnelling, other paths, anharmonic motion and the other atoms' entropy are left out. None is given where a barrier is too low for the theory, or from a molecule that the method binds by under 3kT. They haven't been checked against measurements, and aren't rates of growth or etching.", "tables": [{"of": "Backwards from the path's end over the saddle. The molecule can desorb instead, so this doesn't rank gases by how readily they react.", "rates": [{"celsius": 100, "log10_per_second": {"r²SCAN+rVV10": 7.0, "HSE06-D3(BJ)": 6.3, "rev-vdW-DF2": 8.0, "RPBE": 4.8, "ωB97M-V on a cluster": 4.9}, "spread_in_decades": 3.1}, {"celsius": 200, "log10_per_second": {"r²SCAN+rVV10": 8.1, "HSE06-D3(BJ)": 7.5, "rev-vdW-DF2": 8.8, "RPBE": 6.3, "ωB97M-V on a cluster": 6.4}, "spread_in_decades": 2.4}, {"celsius": 300, "log10_per_second": {"r²SCAN+rVV10": 8.7, "HSE06-D3(BJ)": 8.2, "rev-vdW-DF2": 9.3, "RPBE": null, "ωB97M-V on a cluster": 7.3}, "spread_in_decades": 2.0}, {"celsius": 400, "log10_per_second": {"r²SCAN+rVV10": 9.2, "HSE06-D3(BJ)": 8.8, "rev-vdW-DF2": 9.7, "RPBE": null, "ωB97M-V on a cluster": 8.0}, "spread_in_decades": 1.7}]}]}, "notes": ["HSE06-D3(BJ)'s exact exchange is on VASP's coarser grid (PRECFOCK = Fast). "], "states": {"about": "All of these are r²SCAN+rVV10's, unless a key names another method. An atom's number is its place in the cell, and a bonded neighbour is any atom within about 1.3 times the sum of the covalent radii, which at a saddle can be a mere contact. Energies count from the surface before the step, with any arriving gas far away. An imaginary wavenumber is from DFT's curvature along a direction that the optimiser's model gave, so its size is roughly a lower limit. Stiff vibrations are the harmonic ones above 1300 cm⁻¹, of the atoms around the reacting bonds alone. A slab's gap and edges are those of the whole thin slab at its k-points, surface states and underside included, so they aren't the material's own. Where a molecule has no bound empty level, its LUMO is a state of its box. The dipole is the whole cell's, and is positive where its positive end is on top. Bader's charges are from VASP's smooth valence density, in basins that critic2 found, and in tests lay up to 0.23 e from those of our DFT code (about 6% of Si's, and 10% of H's). ", "in_order": [{"state": "the surface before the step", "is": "a minimum", "lengths_Å": {"O97–H101": 0.97, "H109–O97": 2.54, "O105–H109": 0.96}, "stiff_vibrations_per_cm": [3697, 3773], "bonded_neighbours_Å": {"O97": "H101 0.97, Si73 1.63", "H101": "O97 0.97", "O105": "H109 0.96, Si81 1.63", "H109": "O105 0.96"}, "bader_charges_e": {"O97": -1.53, "H101": 0.72, "O105": -1.49, "H109": 0.69}, "gap_eV": {"r²SCAN+rVV10": 6.71, "HSE06-D3(BJ)": 7.75}, "band_edges_from_the_vacuum_eV": {"r²SCAN+rVV10": {"highest_filled": -8.31, "lowest_empty": -1.6}, "HSE06-D3(BJ)": {"highest_filled": -9.2, "lowest_empty": -1.44}}, "dipole_e_Å": -0.1}, {"state": "the arriving gas", "is": "a molecule of TaC₅H₁₅O₅", "lengths_Å": {"Ta113–O115": 1.91}, "stiff_vibrations_per_cm": [1460, 1481, 1485, 2978, 3044, 3054], "bonded_neighbours_Å": {"Ta113": "O135 1.90, O115 1.91, O125 1.92, O120 1.92, O130 1.92", "O115": "C114 1.40, Ta113 1.91"}, "bader_charges_e": {"Ta113": 2.88, "O115": -1.18}, "homo_lumo_gap_eV": {"r²SCAN+rVV10": 5.35, "HSE06-D3(BJ)": 6.47}}, {"state": "the path's start", "is": "a minimum", "energy_eV": -1.48, "lengths_Å": {"H101–O115": 1.54, "Ta113–O105": 2.28, "O97–H101": 1.02, "H109–O97": 1.73, "Ta113–O115": 2.05, "O105–H109": 1.0}, "bonded_neighbours_Å": {"O97": "H101 1.02, Si73 1.61", "H101": "O97 1.02", "O105": "H109 1.00, Si81 1.65, Ta113 2.28", "H109": "O105 1.00", "Ta113": "O125 1.88, O120 1.91, O130 1.91, O135 1.97, O115 2.05, O105 2.28", "O115": "C114 1.42, Ta113 2.05"}, "bader_charges_e": {"O97": -1.55, "H101": 0.72, "O105": -1.5, "H109": 0.71, "Ta113": 2.94, "O115": -1.21, "sum over the atoms from the gas": 0.06}, "gap_eV": {"r²SCAN+rVV10": 5.01, "HSE06-D3(BJ)": 6.15}, "dipole_e_Å": 0.34}, {"state": "the saddle", "is": "a saddle", "energy_eV": -1.46, "lengths_Å": {"H101–O115": 1.21, "Ta113–O105": 2.24, "O97–H101": 1.18, "H109–O97": 1.63, "Ta113–O115": 2.11, "O105–H109": 1.02}, "angles_deg": {"O97–H101–O115": 164, "Ta113–O115–H101": 118, "O115–Ta113–O105": 78, "H109–O105–Ta113": 106}, "bonded_neighbours_Å": {"O97": "H101 1.18, Si73 1.60", "H101": "O97 1.18, O115 1.21", "O105": "H109 1.02, Si81 1.66, Ta113 2.24", "H109": "O105 1.02", "Ta113": "O125 1.88, O130 1.89, O120 1.90, O135 1.96, O115 2.11, O105 2.24", "O115": "H101 1.21, C114 1.43, Ta113 2.11"}, "bader_charges_e": {"O97": -1.52, "H101": 0.68, "O105": -1.5, "H109": 0.7, "Ta113": 2.94, "O115": -1.23}, "gap_eV": {"r²SCAN+rVV10": 5.18, "HSE06-D3(BJ)": 6.33}, "dipole_e_Å": 0.53}, {"state": "the path's end", "is": "a minimum", "energy_eV": -1.95, "lengths_Å": {"H101–O115": 0.98, "Ta113–O105": 2.0, "O97–H101": 1.82, "H109–O97": 0.97, "Ta113–O115": 2.28, "O105–H109": 2.26}, "bonded_neighbours_Å": {"O97": "H109 0.97, Si73 1.64", "H101": "O115 0.98", "O105": "Si81 1.59, Ta113 2.00", "H109": "O97 0.97", "Ta113": "O130 1.89, O125 1.91, O120 1.91, O135 1.97, O105 2.00, O115 2.28", "O115": "H101 0.98, C114 1.44, Ta113 2.28"}, "bader_charges_e": {"O97": -1.52, "H101": 0.69, "O105": -1.48, "H109": 0.71, "Ta113": 2.96, "O115": -1.25}, "gap_eV": {"r²SCAN+rVV10": 5.25, "HSE06-D3(BJ)": 6.37}, "dipole_e_Å": 0.49}, {"state": "the surface after the step", "is": "a minimum", "lengths_Å": {"Ta113–O105": 1.94, "H109–O97": 0.98, "O105–H109": 2.99}, "stiff_vibrations_per_cm": [3503], "bonded_neighbours_Å": {"O97": "H109 0.98, Si73 1.62", "O105": "Si81 1.60, Ta113 1.94", "H109": "O97 0.98", "Ta113": "O130 1.88, O120 1.88, O125 1.88, O105 1.94, O135 1.99"}, "bader_charges_e": {"O97": -1.52, "O105": -1.44, "H109": 0.7, "Ta113": 2.91}, "gap_eV": {"r²SCAN+rVV10": 5.37, "HSE06-D3(BJ)": 6.51}, "band_edges_from_the_vacuum_eV": {"r²SCAN+rVV10": {"highest_filled": -6.94, "lowest_empty": -1.57}, "HSE06-D3(BJ)": {"highest_filled": -7.76, "lowest_empty": -1.25}}, "dipole_e_Å": 0.55}, {"state": "the leaving gas", "is": "a molecule of CH₄O", "lengths_Å": {"H101–O115": 0.96}, "stiff_vibrations_per_cm": [1368, 1466, 1488, 1501, 2982, 3037, 3104, 3794], "bonded_neighbours_Å": {"H101": "O115 0.96", "O115": "H101 0.96, C114 1.42"}, "bader_charges_e": {"H101": 0.61, "O115": -1.17}, "homo_lumo_gap_eV": {"r²SCAN+rVV10": 6.38, "HSE06-D3(BJ)": 7.04}}]}, "structures": {"about": "Positions in Å of the reacting groups and the atoms that hold them, with the vacuum along +z. The slab is periodic in its plane, so two bonded atoms may be printed a cell apart. The minima and saddles are r²SCAN+rVV10's.", "the path's start": "Si73 4.88 7.53 12.38; Si81 5.05 12.14 12.68; O97 5.02 8.49 13.66; H101 4.98 8.55 14.68; O105 4.90 11.19 14.02; H109 4.97 10.22 13.78; Ta113 4.34 11.20 16.24; C114 6.14 8.79 16.78; O115 5.05 9.29 16.03; H116 5.92 7.76 17.09; H117 6.31 9.39 17.68; H118 7.06 8.78 16.18; C119 7.44 11.68 15.88; O120 6.15 11.78 16.42; H121 7.79 12.67 15.56; H122 7.44 11.02 15.00; H123 8.14 11.28 16.62; C124 4.60 11.56 19.29; O125 4.03 11.11 18.08; H126 4.58 10.75 20.02; H127 5.64 11.87 19.12; H128 4.03 12.41 19.68; C129 4.16 14.25 15.55; O130 3.71 12.95 15.80; H131 3.57 14.96 16.13; H132 4.05 14.51 14.49; H133 5.22 14.35 15.83; C134 2.15 9.05 15.77; O135 2.67 10.36 15.63; H136 2.66 8.36 15.10; H137 2.27 8.70 16.80; H138 1.08 9.07 15.52", "the saddle": "Si73 4.88 7.56 12.40; Si81 5.04 12.12 12.65; O97 4.97 8.51 13.68; H101 5.04 8.71 14.85; O105 4.88 11.13 13.97; H109 4.90 10.14 13.72; Ta113 4.40 11.20 16.16; C114 6.21 8.70 16.69; O115 5.10 9.22 15.95; H116 6.05 7.63 16.84; H117 6.25 9.19 17.66; H118 7.15 8.86 16.15; C119 7.50 11.66 15.72; O120 6.22 11.74 16.30; H121 7.84 12.66 15.45; H122 7.47 11.04 14.81; H123 8.21 11.21 16.42; C124 4.82 11.48 19.19; O125 4.17 11.07 18.02; H126 4.81 10.67 19.93; H127 5.86 11.76 18.98; H128 4.30 12.35 19.62; C129 4.20 14.26 15.55; O130 3.76 12.94 15.78; H131 3.61 14.95 16.16; H132 4.06 14.53 14.50; H133 5.26 14.36 15.81; C134 2.19 9.03 15.76; O135 2.72 10.34 15.63; H136 2.69 8.35 15.06; H137 2.33 8.66 16.78; H138 1.12 9.06 15.52", "the path's end": "Si73 4.85 7.48 12.33; Si81 5.07 12.17 12.76; O97 4.84 8.26 13.77; H101 5.52 8.92 15.32; O105 4.92 11.33 14.11; H109 4.46 9.16 13.71; Ta113 4.46 11.51 16.05; C114 6.68 9.17 16.93; O115 5.55 9.50 16.11; H116 6.47 8.25 17.48; H117 6.81 9.99 17.64; H118 7.57 9.06 16.32; C119 7.50 12.17 15.75; O120 6.22 12.20 16.33; H121 7.78 13.18 15.43; H122 7.51 11.52 14.86; H123 8.24 11.82 16.47; C124 4.91 11.37 19.16; O125 4.26 11.26 17.93; H126 5.09 10.38 19.59; H127 5.87 11.89 19.03; H128 4.29 11.94 19.86; C129 4.02 14.50 15.62; O130 3.58 13.16 15.80; H131 3.28 15.18 16.03; H132 4.14 14.71 14.55; H133 4.99 14.65 16.12; C134 2.42 9.15 16.26; O135 2.94 10.32 15.66; H136 2.88 8.26 15.81; H137 2.62 9.15 17.34; H138 1.34 9.11 16.10"}, "run_times": ["search for the step's paths with the learned potential PET-MAD and D3(BJ) (138 atoms): 5,807 s on 16 vCPUs (Intel Xeon).", "first guesses at the step's saddles with the learned potential PET-MAD and D3(BJ) (138 atoms): 439 s on 16 vCPUs (Intel Xeon).", "searches for saddles and their ends with a learned potential, and not DFT, 3 runs (138 atoms): 14 to 220 s each on one shared H100.", "relaxations with a learned potential, and not DFT, 2 runs (132 to 138 atoms): 27 to 31 s each on one shared H100.", "checks of the proposed structures with the learned potential PET-MAD and D3(BJ), 2 runs (138 atoms): 61 to 456 s each on 8 vCPUs (AMD EPYC).", "search for the lowest product with the learned potential PET-MAD and D3(BJ) (138 atoms): 848 s on 16 vCPUs (AMD EPYC).", "single points of a molecule or a capped cluster in HSE06-D3(BJ), ωB97M-V, r²SCAN+rVV10, in a triple-zeta basis, in PySCF, 2 runs (6 to 12 atoms): 28 to 51 s each on 8 vCPUs (AMD EPYC, Intel Xeon).", "single points of a molecule or a capped cluster in HSE06-D3(BJ), ωB97M-V, r²SCAN+rVV10, in a triple-zeta basis, in PySCF, 5 runs (26 to 38 atoms): 264 to 624 s each on 16 vCPUs (AMD EPYC)."]}